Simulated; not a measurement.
{"formula": "Ba2CuMgSb2F14", "space_group": "P-1", "property": "relaxed structure and formation energy", "method": {"name": "r²SCAN", "program": "dft", "known_error": "On oxides and halides in our tests, it missed measured formation enthalpies by 0.07 eV per atom and volumes by 1% on average. Its competing phases and elements may have used any of our builds. Put on one zero, their energies agreed within 0.13 meV per atom in nine of ten, but about one magnetic run in fifty ended in another state."}, "notes": ["The values with spin–orbit coupling rest on a further run, with no atom moved and the spins started along c. All the others leave it out.", "The hull is built from a list of measured and predicted phases of these elements, in the same method. Most of those were relaxed by a learned potential and then loosely by DFT, which in a few left the potential's cell as it was.", "In our tests the cohesive energies of 22 transition metals missed by 0.4 eV per atom on average, and a compound carries its elements' errors in proportion.", "A label such as Ba1 counts that element's sites, in the structure's order.", "Our list of phases has no other structure of this formula, so none was compared.", "The relaxed crystal is itself among the listed phases, one from the Materials Project.", "r²SCAN can choose the wrong magnetic order, or give one to a crystal that really has none."], "caution": "Some of these results are doubtful; see the notes after them.", "values": {"formation_energy_eV_per_atom": -3.065, "energy_above_hull_meV_per_atom": 78, "cohesive_energy_eV_per_atom": 4.42, "band_gap_eV": 1.54, "gap_is_direct": true, "least_direct_gap_eV": 1.54, "density_g_per_cm3": 4.76, "volume_Å3_per_atom": 15.21, "magnetic_order": "ferromagnetic", "kind_of_order_is_decided_in_this_method": false, "net_moment_μB_per_formula_unit": 1.0, "formation_energy_with_spin_orbit_eV_per_atom": -3.06, "band_gap_with_spin_orbit_eV": 1.52, "dimensions_of_bonding": 3, "is_polar": false, "nearest_neighbours_Å": {"Cu–F": 1.85, "Mg–F": 1.91, "Sb–F": 2.01, "Ba–F": 2.49}, "neighbours": {"Ba1": "10 F at 2.61 to 3.12 Å", "Ba2": "9 F at 2.49 to 3.17 Å [1 more F at 3.70 Å]", "Cu1": "6 F (2 at 1.88, 2 at 1.94 and 2 at 2.49 Å)", "Cu2": "6 F (2 at 1.85, 2 at 1.95 and 2 at 2.61 Å) [CuF₄ square]", "Mg": "5 F at 1.91 to 2.08 Å", "Sb1": "7 F at 2.02 to 2.84 Å", "Sb2": "7 F at 2.01 to 2.81 Å", "F1, F8 and F9": "1 Mg at 1.91 to 1.93 Å, 1 Sb at 2.26 to 2.48 Å and 1 Ba at 2.61 to 2.80 Å", "F2": "1 Sb at 2.05 Å, 1 Cu at 2.49 Å (Sb–F–Cu 118°) and 2 Ba at 3.04 and 3.12 Å", "F3": "1 Cu at 1.94 Å, 1 Mg at 2.08 Å, 1 Ba at 2.64 Å and 1 Sb at 2.81 Å", "F4, F6 and F12": "1 Sb at 2.01 to 2.16 Å and 2 Ba at 2.67 to 2.95 Å", "F5 and F7": "1 Cu at 1.85 to 1.95 Å, 1 Ba at 2.49 to 2.66 Å and 1 Sb at 2.54 to 2.84 Å", "F10": "1 Mg at 2.00 Å, 1 Sb at 2.11 Å and 1 Ba at 2.85 Å", "F11": "1 Cu at 1.88 Å, 1 Sb at 2.54 Å and 1 Ba at 2.69 Å", "F13": "1 Sb at 2.02 Å, 1 Cu at 2.61 Å and 1 Ba at 2.83 Å", "F14": "1 Sb at 2.04 Å and 2 Ba at 2.75 and 3.17 Å"}, "shortest_distances_of_other_pairs_Å": {"Mg–Sb": 3.55, "Cu–Sb": 3.57, "Ba–Mg": 3.75, "Cu–Mg": 3.77, "Ba–Cu": 3.8, "Ba–Sb": 3.9}, "lowest_mixture_of_other_formulas": [{"formula": "BaSbF5", "space_group": "Pbcm", "share_of_atoms": 0.7, "formation_energy_eV_per_atom": -3.275, "structure_is_from": "the Materials Project"}, {"formula": "CuF2", "space_group": "P2_1/c", "share_of_atoms": 0.15, "formation_energy_eV_per_atom": -1.833, "structure_is_from": "the Materials Project"}, {"formula": "MgF2", "space_group": "P4_2/mnm", "share_of_atoms": 0.15, "formation_energy_eV_per_atom": -3.835, "structure_is_from": "the Materials Project"}], "energy_above_that_mixture_meV_per_atom": 78}, "structure": {"cell": {"a": 5.113, "b": 7.609, "c": 16.444, "alpha": 89.25, "beta": 89.01, "gamma": 72.05}, "sites": [["Ba", "2i", 0.2514, 0.3342, 0.1228], ["Ba", "2i", 0.3644, 0.353, 0.6302], ["Cu", "1a", 0, 0, 0], ["Cu", "1b", 0, 0, 0.5], ["Mg", "2i", 0.0427, 0.0036, 0.7712], ["Sb", "2i", 0.3757, 0.2135, 0.3678], ["Sb", "2i", 0.4333, 0.257, 0.8766], ["F", "2i", 0.072, 0.2057, 0.2531], ["F", "2i", 0.094, 0.2852, 0.9492], ["F", "2i", 0.0813, 0.0417, 0.1113], ["F", "2i", 0.1763, 0.4907, 0.3889], ["F", "2i", 0.2142, 0.8982, 0.4104], ["F", "2i", 0.1463, 0.3568, 0.7914], ["F", "2i", 0.2169, 0.1691, 0.5117], ["F", "2i", 0.2929, 0.795, 0.2435], ["F", "2i", 0.2707, 0.024, 0.6789], ["F", "2i", 0.3649, 1.0133, 0.8359], ["F", "2i", 0.3713, 0.8605, 0.9851], ["F", "2i", 0.3056, 0.5499, 0.9005], ["F", "2i", 0.3246, 0.7156, 0.5761], ["F", "2i", 0.5035, 0.3325, 0.2693]], "relaxed_in": "r²SCAN", "before_relaxation": {"source": "a calculated one from the Materials Project", "space_group": "P-1", "cell": {"a": 5.352, "b": 7.713, "c": 16.224, "alpha": 89.88, "beta": 89.33, "gamma": 70.38}, "sites": [["Ba", "2i", 0.2358, 0.354, 0.1272], ["Ba", "2i", 0.4094, 0.3518, 0.6274], ["Cu", "1a", 0, 0, 0], ["Cu", "1b", 0, 0, 0.5], ["Mg", "2i", 0.0498, 0.0011, 0.7526], ["Sb", "2i", 0.3456, 0.2266, 0.3752], ["Sb", "2i", 0.4323, 0.2257, 0.8769], ["F", "2i", 0.0624, 0.2125, 0.2616], ["F", "2i", 0.087, 0.3009, 0.951], ["F", "2i", 0.0936, 0.0605, 0.1081], ["F", "2i", 0.1163, 0.5018, 0.3959], ["F", "2i", 0.1627, 0.9359, 0.3935], ["F", "2i", 0.165, 0.348, 0.785], ["F", "2i", 0.2085, 0.1635, 0.5121], ["F", "2i", 0.2729, 0.7875, 0.2365], ["F", "2i", 0.3102, 0.0239, 0.67], ["F", "2i", 0.3453, 0.9783, 0.8287], ["F", "2i", 0.3669, 0.8419, 0.986], ["F", "2i", 0.3809, 0.5033, 0.8952], ["F", "2i", 0.388, 0.6968, 0.5518], ["F", "2i", 0.4915, 0.3541, 0.2824]]}}, "notes_on_the_results": {"notes": ["DFT reaches this structure both by itself and after a learned potential has taken the relaxation's first steps. No distortion of lower symmetry was looked for, except any that an order of spins or orbitals brings, so the crystal may be unstable against one.", "The lowest orders that were compared lie within 1 meV per magnetic atom of each other, so in this method the crystal would order only below about 10 K, if at all, unless other pairs of spins couple more strongly.", "The crystal's relaxation moved far from the starting structure.", "Through its 10 F, Ba1 shares a face with 1 Sb, edges with 1 Ba, 1 Cu, 1 Mg and 3 Sb, and corners with 4 Ba, 2 Cu, 1 Mg and 1 Sb. Through its 9 F, Ba2 shares a face with 1 Sb, edges with 2 Sb, and corners with 4 Ba, 3 Cu, 2 Mg and 2 Sb. Through its 6 F, Cu1 shares edges with 2 Ba and 2 Sb, and corners with 4 Ba, 2 Mg and 2 Sb. Through its 6 F, Cu2 shares edges with 2 Sb, and corners with 6 Ba and 2 Sb. Through its 5 F, Mg shares edges with 1 Ba and 1 Sb, and corners with 3 Ba, 1 Cu and 3 Sb. Through its 7 F, Sb1 shares a face with 1 Ba, edges with 2 Ba and 1 Cu, and corners with 2 Ba, 1 Cu and 2 Mg. Through its 7 F, Sb2 shares a face with 1 Ba, edges with 3 Ba, 1 Cu and 1 Mg, and corners with 1 Ba, 1 Cu and 1 Mg.", "The formation energy is relative to bcc Ba, fcc Cu, hcp Mg, rhombohedral Sb and F₂ molecules.", "The magnetic order is undecided, since the lowest states are too close to rank with confidence.", "The band gap is direct, at the zone-boundary point k = (0, 0.5, 0). Both edges of the gap belong to the minority spin. The valence bands are as high at the zone-boundary point k = (0, 0, 0.5), to within 0.01 eV. The conduction bands are as low at the zone-boundary point k = (0.5, 0, 0), to within 0.01 eV. Here k is in the reciprocal axes of the conventional cell.", "Without a U, the gap in r²SCAN of a compound with moments on an open d shell can be several times too narrow."]}, "run_times": {"relaxation_and_ground_state": ["The learned potential PET-MAD, first guess at the structure, which DFT may not use (40 atoms): 17 s on 4 vCPUs (Intel Xeon).", "r²SCAN single point, 29 runs: from 10 s (80 atoms, 6 k-points, spin-polarised, light settings) to 3.9 min (160 atoms, 24 k-points, spin-polarised) on 16 vCPUs, summing to 26 min.", "r²SCAN relaxation, 2 runs (40 atoms, spin-polarised): 2.6 min (12 k-points, 13 steps) and 2.6 min (36 k-points, 11 steps) on 16 vCPUs (Intel Xeon).", "r²SCAN single point with band energies, 3 runs (40 atoms, spin-polarised): from 48 s (12 k-points, bands at 15 k-points) to 2.7 min (96 k-points, bands at 70 k-points) on 16 vCPUs (Intel Xeon), summing to 6.0 min.", "r²SCAN+SOC single point with band energies (40 atoms, 12 k-points, bands at 15 k-points): 1.9 min on 16 vCPUs (Intel Xeon).", "Together these used 10 vCPU-hours."]}}